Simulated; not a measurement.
{"formula": "Rb3PbNp2O9", "space_group": "P-3m1", "property": "refractive index and optical absorption", "method": {"name": "r²SCAN by independent particles, moved to HSE06's gap, without excitons, local fields, phonons or spin–orbit coupling", "program": "dft", "known_error": "We have no test on magnets, and in our tests on 54 other crystals with direct gaps over 1.2 eV, it missed the refractive index measured below the gap by 3% on average."}, "notes": ["In a magnet one shift for all transitions is crude, and those within an ion's own shell, which colour many such crystals, are missing. With Pb and Np, spin–orbit coupling could lower the edge by anything from almost nothing to about 1.2 eV, and no value from this spectrum is corrected for that. If p, d or f levels of Pb and Np form a band edge, spin–orbit coupling mixes them, which can brighten a weak or forbidden transition, though not one that parity forbids. r²SCAN misplaces the f levels of Np, so the transitions from or to them are unreliable.", "Spin–orbit coupling, which is left out, splits a partly filled f shell, and may change the gap and this spectrum markedly.", "The onsets share the error of HSE06's gap. We have no test on such magnets, and in our tests on four magnetic dioxides of actinides HSE06 missed the measured gap by 0.3 eV on average.", "The remaining notes are on the crystal's structure and ground state.", "A partly filled 5f shell has several states in r²SCAN, and a calculation can end in one that is up to 0.1 eV per atom above the lowest, with another gap and another ranking of the magnetic orders.", "The ground state's moments on neptunium are the spins alone, without the orbital moments that spin–orbit coupling brings. The real moments on neptunium, and their order, may be quite different, or they may vanish.", "r²SCAN puts the filled 5f levels of neptunium too high and the empty ones too low, so the real gap may be much wider than r²SCAN's, as it was by 1.5 to 2 eV in our tests of three dioxides.", "r²SCAN can choose the wrong magnetic order, or give one to a crystal that really has none."], "structure": {"cell": {"a": 6.101, "c": 7.499}, "sites": [["Rb", "1a", 0, 0, 0], ["Rb", "2d", "1/3", "2/3", 0.3401], ["Pb", "1b", 0, 0, 0.5], ["Np", "2d", "1/3", "2/3", 0.8365], ["O", "3e", 0.5, 0, 0], ["O", "6i", 0.1772, 0.8228, 0.6823]], "relaxed_in": "r²SCAN", "starting_structure": "a calculated one from the Alexandria database"}, "values": {"refractive_index_at_long_wavelengths": 2.58, "electronic_permittivity": 6.64, "refractive_index_at_589_nm": 3.7, "refractive_index_at_589_nm_by_polarisation": {"across c": 3.68, "along c": 3.74}, "birefringence_at_long_wavelengths": 0.041, "birefringence_at_589_nm": 0.052, "abbe_number": null, "onset_of_direct_absorption_at_1_per_μm_eV": 1.13, "onset_above_band_gap_eV": 0.11, "onset_of_direct_absorption_at_10_per_μm_eV": 2.12, "direct_absorption_at_589_nm_per_μm": 7.0, "efficiency_of_an_ideal_solar_cell_0.5_μm_thick_by_direct_absorption_percent": 14.2}, "ground_state": {"method": "r²SCAN", "program": "dft", "energy_above_hull_meV_per_atom": 41, "magnetic_order": "antiferromagnetic"}, "notes_on_the_results": {"notes": ["Every transition is moved up by 0.49 eV, which makes the least direct gap 1.13 eV, as in HSE06. The band gap in HSE06 is 1.02 eV, and without phonons nothing is absorbed between the two.", "The transition across r²SCAN's least direct gap is weak: its Kane energy 2|p|²/m is 0.02 eV, as a mean over polarisations (0.00 across c and 0.07 along c). The first transition at that point whose mean Kane energy is 1 eV or more lies 2.95 eV higher.", "Up to 8 eV, the mean ε₂, smoothed by 0.1 eV, has peaks of 9.9 at 2.5 eV, 6.5 at 3.6 eV and 5.3 at 5.7 eV.", "Light of 589 nm lies above the direct gap, so the index there is the real part of a complex one, which we haven't tested and which can change fast with the wavelength. The mean index doesn't rise from 656 nm to 486, where it is 3.06 and 2.04, so it has no Abbe number.", "Sunlight (AM1.5G) offers 47.0 mA/cm² above the band gap of 1.02 eV, of which a film 500 nm thick on a mirror, with no reflection at its front, absorbs 21.7 by direct transitions. With only the radiative loss of a perfect absorber with that gap, a film's efficiency would be 14.2%."]}, "run_times": {"this_property": ["HSE06 single point with band energies, 2 runs (30 atoms, 36 k-points, bands at 3 k-points, spin-polarised): 5.1 to 7.6 min each on 32 vCPUs.", "PBEsol+U single point, 2 runs (30 atoms, 9 k-points, spin-polarised): 33 s each on 4 vCPUs (Intel Xeon).", "PBEsol+U search for the lowest filling of the orbitals (30 atoms, 9 k-points, spin-polarised, light settings): 26 s on 4 vCPUs (Intel Xeon).", "r²SCAN single point with independent-particle optics, 2 runs (30 atoms, 72 k-points, spin-polarised): 16 s (1 k-point for the optics, 88 empty bands) and 37 min (147 empty bands, k·p interpolation between the k-points) on 16 vCPUs.", "Together these used 17 vCPU-hours."]}}